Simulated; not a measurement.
{"property": "capture of carriers at a defect's level", "host": "bixbyite Y₂O₃", "formula": "Y2O3", "space_group": "Ia-3", "defect": "Cu on a site of Y", "symbol": "Cu_Y", "level": "(+2/+1)", "lies_on": "site 2 of Y's 2 kinds (6 O at a mean 2.28 Å in the crystal)", "series": ["Capture at the levels of Cu_Y in bixbyite Y₂O₃", "Capture at the (+2/+1) level of Cu_Y in bixbyite Y₂O₃, alone and with a neighbouring defect", "Capture at the (+2/+1) level of defects on a site of Y in bixbyite Y₂O₃", "Capture at the (+2/+1) level of Cu on a cation's site, in several hosts"], "method": "Every value is calculated by DFT, and not measured, in our plane-wave PAW DFT code. Each is under its method's name: the screened hybrid HSE06; DD-r²SCAN, which is r²SCAN with a share of 1/ε∞ = 0.267 of unscreened exact exchange; the middle-range hybrid HISS; or plain r²SCAN, whose gap is too narrow. The cell has 160 sites, on r²SCAN's lattice, with one mean-value k-point and smooth cutoffs centred on 510 eV (HSE06 and HISS) and 540 eV (DD-r²SCAN and r²SCAN). Each charge's start came from a search of many sites, shapes and spins in r²SCAN and HSE06. HSE06 relaxed those starts. To find two states that a downhill path joins, one charge's structure is then given the other charge and relaxed. Each method relaxed both states at those spins, and followed each along the line through the minima, with closed shells kept unpolarised. Lower electronic states were searched for at both minima's structures, and not at the other points. The points take a looser SCF tolerance than the default, which moved a test's energy by under 0.2 meV. Where the carrier leaves its orbital on the defect, the difference of the two curves is extended as a straight line. Levels have Kumagai and Oba's correction (Phys. Rev. B 89, 195205), and count from that method's own band edges. The ions beyond the cell are added, as a second vibration that a point charge displaces, to the relaxation energies, Huang–Rhys factors, light, barriers and cross-sections. Cross-sections follow Alkauskas, Yan and Van de Walle (Phys. Rev. B 90, 075202), on each method's anharmonic curves. All take HSE06's electron–phonon coupling with the bands within 26 meV of the edge, uncorrected for the cell's charge, and a point charge's Sommerfeld factor at HSE06's harmonic mean mass. That analysis is by our own code. There is no spin–orbit coupling, dispersion term, vibrational entropy or narrowing of the gap by vibrations.", "lab_check": {"result": "This kind missed most of the marks that were set before it was compared with measurements. Only its levels passed. The figures are HSE06's, mostly for Si, Ge and GaN, and no gate oxide or silicon nitride was checked.", "levels": "Passed in HSE06 and DD-r²SCAN, and missed in the other two. 55 of 57 were found, and missed by 0.13 eV on average (10% of the gap), and by up to 0.67. DD-r²SCAN's missed by 0.13, HISS's by 0.18 and r²SCAN's by 0.28. Differences within a host missed by 0.14 eV, which is 90% of their mean size, though those over 0.2 eV had the right sign in 93% of pairs. The only three in oxides (Ga₂O₃ and ZnO) were all about 0.4 eV too shallow (34 to 71% of their depth). HSE06's gaps of GaN and AlN are 8% too narrow, and the other hybrids' 5 to 16% too wide. Oxides' gaps may be further off.", "relaxation_energies": "Missed. 20 were too large by 0.17 eV on average (53% of the measured mean), as an offset and not a factor, and the other hybrids' were larger still. In GaN about 0.07 eV of that comes from how the measured ones are defined. Changes within a host were good to 28%, and those over 0.1 eV had the right sign in 96% of pairs. Ten phonon energies were 37% too low, largely as they leave out the ions beyond the cell.", "light": "Missed. All 16 energies were too low, by 0.45 eV on average (17%; DD-r²SCAN's missed by 12% and HISS's by 11%) and by up to 1.3 in ZnO, though changes over 0.2 eV within a host all had the right sign. Ten widths in GaN were within 11% on average, but their order was unreliable.", "cross_sections": "Missed badly. 30 of 44 got a value. The 16 that release under three times their relaxation energy were off by a median factor of 10, and by up to 10⁵. The other 14 were off by a median factor of about 6,000, and by up to 10¹⁰ or more, nearly all too low, as were all 7 at attractive centres.", "barriers": "Missed. The cross-sections' own had a value for only 11, which missed by 0.02 eV on average, or as much as their size. Of the 16 classical barriers on the curves, 8 were under 0.1 eV, and the rest were 0.12 to 2.3 eV. So a high barrier or a small cross-section here doesn't show that the real capture is slow."}, "known_error": "A random sample, of 69 levels of 25 defects, was repeated in HSE06 in a cell about twice as large, at one k-point. In gaps over 2 eV the levels moved by 0.3% of the gap on average, the relaxation energies by 1.5% of their mean and the barriers by 5% of theirs. In narrower gaps those were 1.3%, 7% and 27%, the last mostly in a few cases. Cross-sections typically moved under twofold, but at worst by over 10⁵ (in Ge). By the later, fuller set of those repeats, about one in nine distances between the minima, and one in seven Huang–Rhys factors, moved by 10% or more. Searching 26 crossings in all coordinates changed their barriers by about 20% of their mean, and lowered 5 by over 0.1 eV. In a small cell, VASP's HSE06 repeated 172 sums of the two relaxation energies to 0.3% of their mean in the wider gaps, and to 0.5% in the narrower. In one more it ended in another electronic state, and was 55% higher. A barrier that rests on an extended curve is rough. Searching 47 defects again, with three times the random moves, found a state that was over 0.1 eV lower at 5 of their 154 stable charges (3%), all in oxides.", "definitions": "Q is the mass-weighted distance along the straight line from the higher charge's minimum (x = 0) to the lower's (x = 1). A charge's relaxation energy is its energy at the other's structure above its own minimum. Its phonon energy is from the cell's curvature along Q about that minimum, and its Huang–Rhys factor counts the phonons in its relaxation. A barrier on the curves is the least classical energy at which the two states meet, with the carrier at its band's edge. Tunnelling or a crossing off the line can make a real activation energy far lower, and a repulsive centre's field adds to it. Marcus's is (released − λ)²/4λ, for the mean relaxation energy λ, where the two are within twofold. A capture is inverted if it releases more than the final charge's relaxation energy. Light's energies are vertical ones, between the level and that band's edge. They're given where they lie in the gap and both charges keep the carrier on the defect, and don't show that it glows. A width is at half height, for a Gaussian. It takes one vibration along the line for all those in the cell, and so is narrower than they would give wherever soft and stiff ones both take part. A cross-section is for direct capture by many phonons alone, into one final structure, and is the coefficient over √(3kT/m), with the density-of-states mass. It leaves out capture through excited or hydrogen-like states, other vibrations, Auger capture and light, so a real one can be far larger. The carrier is taken to be in its band, though many oxides trap holes by themselves. A host's atom between the sites, with an empty site beside it, has sometimes just swung aside by about 1 Å, with its bonds whole. A small v is a vacancy.", "notes_with_values_in_HSE06_unless_they_name_another_method": ["In this host HSE06 traps a hole with no defect, about 0.13 eV from its band's edge. So a defect binds one only by as much as its level is deeper than that.", "Some of these results are doubtful; see the notes after them."], "band_gap_eV": {"HSE06": 5.66, "DD-r²SCAN": 6.82, "HISS": 6.42, "r²SCAN": 4.67}, "level_above_valence_band_eV": {"HSE06": 0.39, "DD-r²SCAN": 1.18, "HISS": 0.98, "r²SCAN": -0.23}, "distance_between_the_minima_u½Å": {"HSE06": 2.55, "DD-r²SCAN": 2.63, "HISS": 2.68, "r²SCAN": 2.05}, "longest_move_of_an_atom_Å": {"HSE06": 0.16, "DD-r²SCAN": 0.16, "HISS": 0.17, "r²SCAN": 0.15}, "part_of_each_relaxation_energy_from_ions_beyond_the_cell_eV": 0.29, "states": [{"charge": 2, "net_spin_μB": 2, "structure_in_HSE06": "One Cu lies 0.67 Å from a 6-fold site of Y, with 4 O at 1.84 to 1.90 Å.", "relaxation_is_a_rough_one_from_an_extended_curve_in": "HSE06 and r²SCAN", "relaxation_energy_eV": {"HSE06": 1.06, "DD-r²SCAN": 1.27, "HISS": 1.34, "r²SCAN": 0.62}, "phonon_energy_meV": {"HSE06": 33, "DD-r²SCAN": 34, "HISS": 34, "r²SCAN": 24}, "Huang_Rhys_factor": {"HSE06": 27.0, "DD-r²SCAN": 33.0, "HISS": 34.0, "r²SCAN": 18.0}}, {"charge": 1, "net_spin_μB": 1, "structure_in_HSE06": "One Cu lies 0.67 Å from a 6-fold site of Y, with 4 O at 1.85 to 1.90 Å.", "relaxation_energy_eV": {"HSE06": 1.17, "DD-r²SCAN": 1.3, "HISS": 1.35, "r²SCAN": 0.79}, "phonon_energy_meV": {"HSE06": 36, "DD-r²SCAN": 37, "HISS": 37, "r²SCAN": 35}, "Huang_Rhys_factor": {"HSE06": 28.0, "DD-r²SCAN": 31.0, "HISS": 33.0, "r²SCAN": 18.0}}], "electron_capture": {"reaction": "Cu_Y(+2) + e⁻ → Cu_Y(+1)", "centre": "attractive", "energy_released_eV": {"HSE06": 5.26, "DD-r²SCAN": 5.64, "HISS": 5.44, "r²SCAN": 4.91}, "barrier_rests_on_an_extended_curve_in": "HSE06, DD-r²SCAN, HISS and r²SCAN", "barrier_on_the_curves_eV": {"HSE06": "over 2.5", "DD-r²SCAN": "over 2.5", "HISS": "over 2.5", "r²SCAN": "over 2.5"}, "Marcus's_barrier_eV": {"HSE06": "over 2.5", "DD-r²SCAN": "over 2.5", "HISS": "over 2.5", "r²SCAN": "over 2.5"}, "emitted_light_eV": {"HSE06": 4.1, "DD-r²SCAN": 4.33, "HISS": 4.08, "r²SCAN": 4.11}, "its_width_at_0_K_eV": {"HSE06": 0.49, "DD-r²SCAN": 0.54, "HISS": 0.55, "r²SCAN": 0.46}, "doubts_on_the_cross_section": "In HSE06 the capture releases over three times its relaxation energy, where one vibration gives far too little, and other routes usually take over. An attractive centre often captures much faster through its hydrogen-like states.", "direct_multiphonon_cross_section_at_300_K_cm²": {"HSE06": "under 1e-24", "DD-r²SCAN": "under 1e-24", "HISS": "under 1e-24", "r²SCAN": "under 1e-24"}, "in_HSE06": {"coupling_eV_per_u½Å": 0.009, "coupling_taken_at": "Cu_Y(+2)", "Sommerfeld_factor_at_300_K": 18.0}}, "hole_capture": {"reaction": "Cu_Y(+1) + h⁺ → Cu_Y(+2)", "centre": "repulsive", "energy_released_eV": {"HSE06": 0.39, "DD-r²SCAN": 1.18, "HISS": 0.98, "r²SCAN": -0.23}, "barrier_rests_on_an_extended_curve_in": "r²SCAN", "barrier_on_the_curves_eV": {"DD-r²SCAN": 0.0, "HISS": 0.03}, "Marcus's_barrier_eV": {"HSE06": 0.12, "DD-r²SCAN": 0.0, "HISS": 0.02, "r²SCAN": 0.31}, "absorbed_light_that_frees_the_carrier_eV": {"HSE06": 1.56, "DD-r²SCAN": 2.48, "HISS": 2.34, "r²SCAN": 0.56}, "direct_multiphonon_cross_section_at_300_K_cm²": {"HSE06": 5.6e-21, "DD-r²SCAN": 5.3e-19, "HISS": 2.1e-19, "r²SCAN": 1e-24}, "its_range_among_the_hybrids_in_decades": 2.0, "in_HSE06": {"coupling_eV_per_u½Å": 0.0087, "coupling_taken_at": "Cu_Y(+2)", "Sommerfeld_factor_at_300_K": 0.00023, "coefficient_at_300_K_cm³_per_s": 3.8e-14, "cross_section_cm²": {"150 K": 7.2e-23, "450 K": 4.8e-20}, "its_activation_energy_near_300_K_eV": 0.15}}, "agreement_between_methods": {"the_level_lies": {"in the gap's lower half": "HSE06, DD-r²SCAN and HISS", "outside the gap": "r²SCAN"}, "the_lower_barrier_on_the_curves_is": {"the hole's": "HSE06, DD-r²SCAN, HISS and r²SCAN"}, "the_electron's_capture_is": {"inverted": "HSE06, DD-r²SCAN, HISS and r²SCAN"}, "the_hole's_capture_is": {"not inverted": "HSE06, DD-r²SCAN, HISS and r²SCAN"}, "range_of_λ_among_the_hybrids_as_percent_of_its_mean": 19}, "atoms_in_HSE06": {"orbital_that_takes_the_carrier": "By Löwdin's projections at x = 0.5 and one k-point, which can make like atoms differ, it has 69% on O5 (mostly p), and 3% on the half of the atoms that is furthest from the defect.", "bonds_and_near_distances_that_change_most_Å_from_+2_to_+1": ["Y1–O5 2.325 → 2.143", "Y2–O5 2.363 → 2.196", "Y3–O5 2.302 → 2.158", "Y1–O8 2.203 → 2.338", "Y3–O10 2.235 → 2.350", "Y2–O9 2.184 → 2.292"], "columns": "atom | place at x = 0, in Å from the defect's middle | move to x = 1, in Å | moments at x = 0 and 1, in μB | Bader charges likewise", "nearest_atoms": ["Cu1 | 0.00 0.00 0.00 | 0.00 0.00 0.01 | 0.01 0.00 | 1.30 1.31", "O1 | 1.32 -0.33 1.25 | 0.02 -0.03 0.00 | 0.01 0.00 | -1.27 -1.28", "O2 | -1.04 -0.63 -1.44 | 0.00 0.00 0.00 | 0.02 0.02 | -1.30 -1.31", "O3 | 1.03 1.24 -1.00 | 0.00 0.01 0.01 | 0.04 0.03 | -1.26 -1.28", "O4 | -1.26 -0.77 1.20 | 0.03 -0.08 -0.02 | 0.04 0.00 | -1.28 -1.28", "O5 | -1.17 2.08 1.89 | -0.09 0.07 0.05 | 0.82 0.01 | -0.87 -1.44", "O6 | -1.76 2.33 -1.25 | -0.02 0.03 0.00 | 0.81 0.80 | -0.89 -0.90", "Y1 | -2.66 0.55 2.81 | 0.11 0.10 -0.04 | 0.01 0.00 | 2.25 2.25", "Y2 | -2.69 3.32 0.57 | 0.07 -0.03 0.08 | 0.02 0.00 | 2.23 2.23", "Y3 | 0.15 3.69 2.88 | -0.10 -0.07 -0.05 | 0.01 0.00 | 2.23 2.23", "O7 | -1.21 4.82 1.35 | 0.00 0.11 0.00 | 0.04 0.00 | -1.47 -1.48", "O8 | -4.07 -0.79 3.84 | 0.02 0.01 -0.01 | 0.00 0.00 | -1.48 -1.49", "O9 | -3.60 4.37 -1.11 | 0.01 0.01 0.00 | 0.09 0.10 | -1.43 -1.44", "O10 | 1.36 4.89 4.32 | -0.01 -0.01 0.00 | 0.00 0.00 | -1.48 -1.49"]}, "curves_in_HSE06": {"columns": "x | Q in u½Å | the cell's energy in eV above its own minimum, of Cu_Y(+2) | of Cu_Y(+1). Brackets mark a point that the curve leaves out, as one charge's electrons are changing their state there or before it, and a dash one that wasn't obtained.", "points": ["-1.78 | -4.54 | 2.597 | –", "-1.30 | -3.32 | 1.398 | –", "-0.85 | -2.16 | 0.597 | –", "-0.41 | -1.05 | 0.141 | (1.447)", "0.00 | 0.00 | 0.000 | 0.874", "0.25 | 0.64 | 0.052 | 0.523", "0.50 | 1.28 | 0.206 | 0.243", "0.75 | 1.91 | 0.443 | 0.063", "1.00 | 2.55 | (0.661) | 0.000", "1.38 | 3.52 | (0.815) | 0.154", "1.74 | 4.44 | – | 0.617", "2.09 | 5.34 | – | 1.418", "2.45 | 6.26 | – | 2.620"]}, "host_crystal": {"primitive_cell_Å": ["5.3045 5.3045 5.3045", "5.3045 -5.3045 -5.3045", "-5.3045 5.3045 -5.3045"], "supercell_matrix": [[-1, 1, 0], [0, -1, 1], [1, 2, 1]], "nearest_image_Å": 15, "means_over_directions_in_r²SCAN": {"optical_permittivity": 3.75, "static_permittivity": 12.8, "mean_longitudinal_optical_phonon_meV": 74}, "masses_of_one_band_and_valley_in_HSE06": {"electron": {"density_of_states": 0.52, "harmonic_mean": 0.52}, "hole": {"density_of_states": 2.9, "harmonic_mean": 2.5}}}, "notes_on_the_results": {"notes_with_values_in_HSE06_unless_they_name_another_method": ["The search for starts, in HSE06 or r²SCAN, met a state a little under its own lowest Cu_Y(+2), at this charge or another, in which the host had rearranged further or another defect had formed. That state wasn't taken as a start.", "In r²SCAN the search's lowest Cu_Y(+2) had a net spin of 0 μB, but that method's values here are at HSE06's spin.", "In r²SCAN the level lies outside the gap, so one of the two charges would give up its carrier to a band.", "With no defect, this host traps two holes in HSE06 as an O–O bond, and this level is little deeper than that, if at all. "]}, "run_times": ["HSE06 relaxation and search for lower electronic states in our DFT code, 3 runs (160 atoms): 66 to 80 s each on one H100.", "HSE06 in our DFT code: both charges' relaxations, the points of both curves, and the searches for lower electronic states (160 atoms): 455 s on one H100.", "HSE06 relaxation of the perfect supercell, and band edges in the primitive cell, in our DFT code (160 atoms): 20 s on one H200.", "HSE06 electron–phonon couplings with the band edges in our DFT code (160 atoms): 232 s on one H100.", "DD-r²SCAN in our DFT code: both charges' relaxations, the points of both curves, and the searches for lower electronic states (160 atoms): 760 s on one H100.", "DD-r²SCAN relaxation of the perfect supercell, and band edges in the primitive cell, in our DFT code (160 atoms): 20 s on one H200.", "HISS in our DFT code: both charges' relaxations, the points of both curves, and the searches for lower electronic states (160 atoms): 535 s on one H100.", "HISS relaxation of the perfect supercell, and band edges in the primitive cell, in our DFT code (160 atoms): 37 s on one H200.", "r²SCAN in our DFT code: both charges' relaxations, the points of both curves, and the searches for lower electronic states (160 atoms): 1,703 s on 32 vCPUs (AMD EPYC 9755).", "r²SCAN relaxation of the perfect supercell, and band edges in the primitive cell, in our DFT code (160 atoms): 18 s on 32 vCPUs (AMD EPYC)."]}